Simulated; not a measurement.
{"formula": "SrY3In2", "space_group": "Pmc2_1", "property": "electric field gradients and quadrupole couplings", "method": {"name": "r²SCAN", "program": "dft", "known_error": "In our tests on 74 crystals, none a known magnet or with a U, 83 quadrupole couplings lay typically 10% from the measured ones, but small ones can be far off, and in four salts with nearly degenerate d orbitals Fe's Mössbauer splittings were mostly 1.6 to 3 times too large."}, "notes": ["The gradients are for atoms at rest. Vzz is the tensor's principal value of largest size. A coupling is the size of eQVzz/h, for the isotope's tabulated quadrupole moment Q (Stone, IAEA, INDC(NDS)-0833, 2021). A site's number counts its element's sites in the structure's order.", "Spin–orbit coupling is left out, which can move the gradients at and beside In. In our tests it moved some heavy elements' by next to nothing, and Bi's in Bi₂Se₃ by over half.", "The gradients are those of the magnetic state, whose order, uneven filling of the orbitals or slight distortion can give a site a gradient or an asymmetry that the structure's symmetry forbids. Where it makes a site's atoms differ, the largest is given. An NQR line leaves out the hyperfine field of that order, which would split it.", "The remaining notes are on the crystal's structure and ground state.", "r²SCAN can give a metal moments that are too large, or that the real one lacks, and can choose the wrong order."], "caution": "Some of these results are doubtful; see the notes after them.", "values": {"sites": {"Sr": {"Vzz_1e21_V_per_m2": 2.35, "asymmetry": 0.19, "isotope": "87Sr", "quadrupole_coupling_size_MHz": 17.3, "highest_NQR_line_MHz": 2.88}, "Y1": {"Vzz_1e21_V_per_m2": -4.21, "asymmetry": 0.43}, "Y2": {"Vzz_1e21_V_per_m2": -1.11, "asymmetry": 0.64}, "Y3": {"Vzz_1e21_V_per_m2": -2.24, "asymmetry": 0.12}, "In1": {"Vzz_1e21_V_per_m2": 3.71, "asymmetry": 0.69, "Vzz_axis": "along c (towards a neighbouring Y)", "isotope": "115In", "quadrupole_coupling_size_MHz": 69.3, "highest_NQR_line_MHz": 11.1}, "In2": {"Vzz_1e21_V_per_m2": -5.5, "asymmetry": 0.81, "Vzz_axis": "along a", "isotope": "115In", "quadrupole_coupling_size_MHz": 103, "highest_NQR_line_MHz": 16.2}}}, "structure": {"cell": {"a": 5.433, "b": 9.514, "c": 6.994}, "sites": [["Sr", "2a", 0, 0.0163, 0], ["Y", "2a", 0, 0.3357, 0.276], ["Y", "2b", 0.5, 0.1755, 0.7303], ["Y", "2b", 0.5, 0.487, 0.0084], ["In", "2a", 0, 0.3404, 0.7559], ["In", "2b", 0.5, 0.1706, 0.2512]], "relaxed_in": "r²SCAN", "starting_structure": "a calculated one from the Alexandria database"}, "ground_state": {"method": "r²SCAN", "program": "dft", "energy_above_hull_meV_per_atom": 56, "magnetic_order": "antiferromagnetic"}, "notes_on_the_results": {"notes": ["By Löwdin's projections, In1's p orbital along the axis of Vzz holds 0.88 electrons, and the two across it 0.93 each on average; In2's p orbital along the axis of Vzz holds 0.96 electrons, and the two across it 0.90 each on average. These counts move charge from anions to cations, so they compare only between sites with like neighbours, and to about 0.03 electron. In our tests an imbalance of under 0.2 electron followed the gradient poorly.", "At Sr, Y1, Y2 and Y3, a coarser mesh of k-points may change the gradient by up to a quarter, or by 0.04 × 10²¹ V/m² where it is small.", "Where the asymmetry is near 1, Vzz's sign and axis say little."]}, "run_times": {"this_property": ["r²SCAN single point with electric field gradients, 2 runs (24 atoms, spin-polarised): 2.7 min (140 k-points) and 5.0 min (288 k-points) on 16 vCPUs (AMD EPYC).", "r²SCAN single point (24 atoms, 140 k-points, spin-polarised): 3.8 min on 16 vCPUs (AMD EPYC).", "Together these used 3.1 vCPU-hours."]}}